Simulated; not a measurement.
{"material": "amorphous C₇₁H₁₅Si₁₄ at 2.812 g/cm³", "nominal_atomic_percent": {"C": 71.0, "H": 15.0, "Si": 14.0}, "how_its_cells_were_made": "Learned potentials (NEPs) cooled 6 melts of about 112 atoms (starting temperature 4000 K) at 35 to 140 K/ps, at the stated density. Of several coolings of each, the amorphous one of lowest energy was annealed by the learned potential PET-MAD. The amorphous ones were 5 from NEP89. VASP, in r²SCAN+rVV10 without spin, then relaxed each glass's atoms at 0 K. Springs hindered gas molecules from forming while it was hot. The density is an input. So fast a quench leaves far more dangling bonds than a real film has, and the composition may really crystallise or unmix.", "remarks": ["Some of these results are doubtful; see the notes after them."], "cell": "Number 3 of 5. One cell's values scatter about the glass's.", "atoms_in_the_cell": {"C": 82, "H": 18, "Si": 16}, "structure": {"method": "A learned potential's quench, last relaxed in r²SCAN+rVV10 by our DFT code.", "cubic_cell_side_angstrom": 9.501, "positions_angstrom": {"C": [[6.36, 3.99, 5.02], [1.15, 6.85, 5.27], [1.66, 4.94, 3.8], [9.32, 1.13, 8.42], [5.34, 2.47, 9.01], [6.71, 2.21, 9.4], [3.42, 7.75, 8.82], [8.68, 6.92, 6.76], [5.55, 6.31, 5.58], [3.96, 8.72, 7.74], [5.81, 7.08, 2.78], [1.86, 7.32, 6.52], [1.77, 2.64, 8.21], [5.51, 0.75, 6.4], [7.5, 0.57, 5.24], [3.89, 4.92, 2.63], [7.25, 0.89, 9.13], [1.77, 4.98, 7.24], [8.94, 0.74, 4.89], [5.42, 8.31, 7.79], [0.78, 8.16, 4.59], [1.97, 0.59, 0.1], [8.9, 6.63, 3.09], [0.89, 9.47, 8.65], [0.4, 3.01, 1.29], [6.86, 9.27, 4.17], [4.66, 0.28, 5.24], [4.39, 7.11, 4.99], [2.66, 1.8, 9.01], [5.08, 7.78, 3.83], [5.5, 9.01, 4.3], [1.07, 4.09, 4.78], [2.01, 6.31, 7.5], [5.88, 2.71, 5.01], [6.57, 1.66, 5.82], [9.27, 0.86, 3.34], [8.18, 3.37, 6.5], [7.92, 5.1, 1.52], [2.37, 3.93, 8.01], [7.93, 0.99, 7.7], [0.37, 8.39, 0.06], [6.56, 5.8, 3.4], [6.8, 4.89, 2.27], [9.44, 3.46, 6.96], [6.85, 7.95, 2.16], [7.5, 8.78, 3.04], [7.52, 8.01, 0.83], [5.69, 5.2, 4.49], [3.46, 5.97, 4.8], [0.48, 2.42, 7.84], [2.82, 5.63, 0.33], [0.03, 8.98, 5.55], [0.7, 6.15, 1.12], [7.62, 4.3, 5.61], [4.62, 2.56, 0.85], [8.58, 0.91, 0.37], [7.92, 4.42, 0.21], [8.92, 9.03, 2.63], [8.98, 5.97, 1.9], [7.59, 9.3, 6.69], [3.19, 2.87, 0.51], [0.23, 7.85, 3.21], [8.35, 1.93, 2.71], [0.96, 7.16, 0.1], [3.22, 4.26, 9.19], [2.34, 4.56, 2.52], [4.26, 4.95, 4.07], [0.73, 4.61, 6.25], [1.84, 5.41, 1.36], [6.19, 9.09, 6.96], [8.8, 8.96, 0.99], [7.88, 6.12, 3.98], [9.48, 5.95, 5.85], [2.16, 8.85, 4.26], [2.29, 6.73, 8.88], [4.87, 9.23, 1.25], [7.64, 3.0, 0.46], [8.3, 5.46, 5.09], [2.09, 6.22, 4.24], [8.66, 2.17, 1.23], [7.36, 2.24, 6.94], [8.57, 8.23, 6.41]], "H": [[5.28, 5.89, 6.54], [9.33, 1.65, 5.36], [7.15, 4.88, 9.06], [8.4, 2.88, 3.25], [7.3, 1.61, 2.82], [0.23, 3.49, 4.42], [4.72, 4.23, 6.98], [1.35, 0.91, 0.95], [8.86, 4.55, 9.17], [7.98, 6.49, 7.48], [6.46, 6.88, 5.7], [2.26, 0.58, 6.48], [3.3, 5.58, 5.8], [7.77, 7.08, 0.34], [3.98, 3.98, 4.48], [0.61, 3.46, 0.33], [0.08, 3.84, 1.92], [6.61, 2.73, 7.55]], "Si": [[6.15, 8.96, 0.02], [4.72, 1.24, 2.08], [4.25, 1.27, 7.9], [3.18, 8.75, 0.86], [3.42, 8.5, 5.79], [1.29, 9.02, 6.93], [5.04, 4.41, 8.78], [2.12, 7.65, 2.83], [5.28, 4.13, 1.62], [3.61, 3.13, 6.73], [1.67, 1.01, 3.54], [4.41, 1.88, 4.26], [2.06, 2.76, 1.98], [5.04, 6.78, 8.83], [2.33, 2.6, 4.98], [4.37, 6.42, 1.56]]}}, "density": {"method": "It's an input.", "g_per_cm3": 2.81}, "pressure": {"method": "The static pressure at that density, in r²SCAN+rVV10 by our DFT code.", "known_error": "It was within 1.5 GPa of VASP's in 19 films. It depends on the quench, and isn't a prediction of a deposited film's stress.", "caution": "Some of these results are doubtful; see the notes after them.", "gpa": 12.9, "notes_on_the_results": {"caution": ["At this density the quenched network is strongly compressed, so the values below aren't those of a film that is free of stress."]}}, "thermal_conductivity": {"method": "Calculated by the harmonic theory of Allen and Feldman, in r²SCAN+rVV10 without spin, by our plane-wave PAW DFT code. That relaxed the cell's atoms again at its volume, to 0.003 eV/Å, and found its force constants by perturbation theory, at 500 eV and the k-point (¼, ¼, ¼). They were interpolated to 4×4×4 wavevectors. The long-ranged forces of the Born charges are left out in this cell, where the filled and empty levels at that k-point, which may be a defect's, lie within 0.5 eV, and the levels there are smeared by 0.05 eV. A mode's diffusivity sums its couplings to the others by the heat flux, and we gave that sum's delta function a Gaussian's standard deviation of 2.4 meV, which is four spacings of the lower half of the modes. The modes have Bose–Einstein statistics, and the structure is frozen at every temperature. Anharmonicity, the long free paths of sound waves, any electrons' heat and a film's interfaces are left out.", "known_error": "It failed its check, and can read far too low. For 17 films of silicon nitride, silicon and carbon at room temperature, it gave a median 0.7 of the measured value, and 0.4 to 1.0 for eight in ten. It told them apart no better than one constant does. Hydrogenated silicon came out at a third of the measured value, and a bulk diamond-like carbon at under a tenth. Three carbon films read 0.8 to 1.5 at room temperature, and 0.4 to 0.9 at 100 K.", "cautions": ["Some of these results are doubtful; see the notes after them."], "at_300_k_w_per_m_k": 1.3, "along_x_y_and_z_at_300_k_w_per_m_k": [1.31, 1.39, 1.2], "by_temperature_w_per_m_k": {"100 K": 0.385, "150 K": 0.665, "200 K": 0.916, "250 K": 1.13, "300 K": 1.3, "400 K": 1.55, "500 K": 1.71, "600 K": 1.81}, "notes_on_the_results": {"cautions": ["In this cell, halving or doubling the Gaussian changes the value at 100 K by 22%."]}}, "notes_on_the_results": {"remarks": ["1 of the 6 melts ended with crystallites or stacked layers, and is left out."]}, "run_times": ["r²SCAN+rVV10 relaxation, perturbation theory and Allen–Feldman sums in our DFT code (116 atoms): 399 s on 16 vCPUs (AMD EPYC)."]}